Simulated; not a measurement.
{"formula": "TaSn", "space_group": "P2_13", "property": "orbital make-up of the electronic states", "method": {"name": "r²SCAN, with Löwdin's projections of the states", "program": "our DFT code", "known_error": "In our tests on 61 crystals, our DFT code and VASP agreed within 0.05 eV on a centre and 1 point on a share nine times in ten, but another choice of orbitals often changes a share by 10 to 60% of itself, and typically moves a centre by 0.1 eV, or by 0.3 for an early metal's d and 0.7 for a metal's p."}, "notes": ["Our DFT code projects the states on free atoms' orbitals, made orthogonal by Löwdin's method, and our own script averages over energy, so counts and shares are approximate.", "A shell's centre is the mean energy of the middle 80% of its filled states, over all its element's atoms, and its marks are the means around their 10% and 90% points. Its count includes its share of the bonds, so a formally empty shell has one too.", "Energies are from the Fermi level, and states are counted down to −17 eV. A shell may have gaps between its marks, so its centre is a mean and needn't be a level. Weight in a distant band can pull a mark far out, and the centre too.", "Densities of states are of both spins, and are converged to about 5%, except beside narrow peaks and in dips. Those at the Fermi level are averaged over about 0.1 eV, so beside a steep edge they take in its tail.", "The rest of the states lies in shells that aren't named, such as most elements' outer s, or in no orbital, as between the atoms. Most metals' empty p shells aren't projected on, so their neighbours' counts and shares take in part of that weight.", "These states are calculated without spin–orbit coupling, which would split Sn 5p and Ta 5d.", "The remaining notes are on the crystal's structure and ground state.", "r²SCAN puts grey tin, the reference for Sn, about 0.1 eV per atom too far below white tin, the metal (against the real difference in Mehl et al., arXiv:2010.07168). So a metal's formation energy can be about 0.1 eV too high for each Sn atom, as our fit to measured intermetallics also finds, with a wide scatter. That changes its energy above the hull only where elemental Sn is a competing phase."], "values": {"filled_shells": {"Ta 5d": {"electrons_per_atom": 4.1, "centre_eV": -2.11, "lower_mark_eV": -5.8, "upper_mark_eV": -0.6}, "Sn 5s": {"electrons_per_atom": 1.3, "centre_eV": -7.96, "lower_mark_eV": -10.3, "upper_mark_eV": -3.4}, "Sn 5p": {"electrons_per_atom": 2.8, "centre_eV": -3.4, "lower_mark_eV": -7.4, "upper_mark_eV": -1.1}}, "states_at_the_fermi_level_per_eV_per_atom": 0.34, "mean_states_per_eV_per_atom_in_ranges_from_the_fermi_level": {"−1.5 to 0 eV": 0.73, "−0.3 to 0 eV": 0.4, "0 to 0.3 eV": 0.32, "0 to 1.5 eV": 0.56}, "shares_at_the_fermi_level_percent": {"Ta 5d": 81, "Sn 5p": 15, "Sn 5s": 2, "the rest": 3}, "states_at_the_fermi_level_per_eV_per_atom_of_its_element": {"Ta 5d": 0.55, "Sn 5s": 0.012, "Sn 5p": 0.099}}, "structure": {"cell": {"a": 5.419}, "sites": [["Ta", "4a", 0.1104, 0.1104, 0.1104], ["Sn", "4a", 0.4034, 0.4034, 0.4034]], "relaxed_in": "r²SCAN", "starting_structure": "a calculated one from the Alexandria database"}, "ground_state": {"method": "r²SCAN", "program": "our DFT code", "energy_above_hull_meV_per_atom": 109, "magnetic_order": "none"}, "notes_on_the_results": {"notes": ["Within 1.5 eV of the Fermi level the density of states, per eV and atom and averaged over about 0.1 eV, is highest (1.68) at the lower end of that range. Within 1.5 eV of the Fermi level it is lowest (0.31) at +0.15 eV."]}, "run_times": {"this_property": ["Our DFT code, r²SCAN single point with density of states (8 atoms, 7×7×7 k-mesh, 12×12×12 k-mesh for the density of states): 69 s on 4 vCPUs (Intel Xeon)."]}}